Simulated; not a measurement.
{"series": "RuCl2(CO)3* → RuCl2(CO)2* + CO*, on the clean faces of conductors", "what_changes": "the face", "about": "These values are gathered from the members' own records, and the series may have further members that aren't given here. A pair of members is compared in the methods that have both. The methods disagree on it if two put it in opposite orders, each by more than any stated margin, and it's otherwise too close to tell if one is within that margin. Signs are counted likewise. A percentage is null where the mean size is within the margin. Agreement between methods doesn't show that they're right.", "quantities": [{"quantity": "the reaction's energy, in eV", "methods_and_checks": ["Plane-wave PAW DFT. rev-vdW-DF2 made the structures and vibrations, from starts that learned potentials proposed, and r²SCAN+rVV10, optB88-vdW and RPBE are single points on those structures. optB88-vdW is close kin to rev-vdW-DF2, so their agreement shows little, and RPBE has no dispersion, so it binds large fragments too weakly. A star marks what is adsorbed. Each fragment is alone in its cell on a clean face, where a film that grows is crowded and rough. Energies are electronic, with no zero-point energy unless they say so. Against 9 binding energies of H, O and small molecules on Ru, Rh and Ir, derived from measurements, the mean absolute error was 0.33 eV (29% of the mean size) in rev-vdW-DF2, 0.49 (43%) in r²SCAN+rVV10, 0.33 (29%) in optB88-vdW and 0.29 (25%) in RPBE. In rev-vdW-DF2, all of them were too strong. RPBE's error is mostly that of NH₃ and two alkanes, which it binds too weakly or not at all. In rev-vdW-DF2, 7 differences between them of over 0.2 eV (0.61 on average) were 25% off, and 100% had the right sign. So rev-vdW-DF2 missed our pass mark (0.2 eV and 25%, with differences under 50% off and 85% right in sign). Trends between faces are barely tested. No measured case had a halogen, a precursor or a large ligand, or was on Mo or a compound. In all 26 whole reactions that were checked against tabulated enthalpies (of metal halides, carbonyls and RuO₄), all four methods put the way from the gaseous precursor to the film too far uphill, by a mean 1.6 to 1.9 eV a molecule (47% to 57% of the mean size). Their spread doesn't show this error, and how it's shared among the steps is unknown."], "members": [{"member": "CsCl-type RuSi(110)", "rev-vdW-DF2": -0.83, "r²SCAN+rVV10": -0.89, "optB88-vdW": -0.79, "RPBE": -0.83}, {"member": "Ru(0001)", "rev-vdW-DF2": -0.64, "r²SCAN+rVV10": -0.75, "optB88-vdW": -0.64, "RPBE": -0.65}, {"member": "RuAl(100)", "rev-vdW-DF2": -0.17, "r²SCAN+rVV10": -0.09, "optB88-vdW": -0.11, "RPBE": 0.1}, {"member": "RuAl(110)", "rev-vdW-DF2": -0.78, "r²SCAN+rVV10": -0.83, "optB88-vdW": -0.76, "RPBE": -0.75}], "agreement": {"margin": 0.05, "all methods but RPBE": {"on_each_member's_sign": {"agree": 4, "disagree": 0}, "on_each_pair's_order": {"agree": 5, "disagree": 0, "too_close_to_tell": 1}}, "all methods": {"on_each_member's_sign": {"agree": 3, "disagree": 1}, "on_each_pair's_order": {"agree": 5, "disagree": 0, "too_close_to_tell": 1}}, "r²SCAN+rVV10 against rev-vdW-DF2": {"on_each_member's_sign": {"agree": 4, "disagree": 0}, "on_each_pair's_order": {"agree": 5, "disagree": 0, "too_close_to_tell": 1}, "mean_difference": -0.035, "mean_absolute_difference_as_percent_of_the_mean_size": 12.4, "mean_absolute_difference_in_changes_between_members_as_percent_of_their_mean_size": 27.4}, "optB88-vdW against rev-vdW-DF2": {"on_each_member's_sign": {"agree": 4, "disagree": 0}, "on_each_pair's_order": {"agree": 5, "disagree": 0, "too_close_to_tell": 1}, "mean_difference": 0.03, "mean_absolute_difference_as_percent_of_the_mean_size": 5.0, "mean_absolute_difference_in_changes_between_members_as_percent_of_their_mean_size": 9.4}, "RPBE against rev-vdW-DF2": {"on_each_member's_sign": {"agree": 3, "disagree": 1}, "on_each_pair's_order": {"agree": 5, "disagree": 0, "too_close_to_tell": 1}, "mean_difference": 0.0725, "mean_absolute_difference_as_percent_of_the_mean_size": 12.8, "mean_absolute_difference_in_changes_between_members_as_percent_of_their_mean_size": 41.0}}}, {"quantity": "the barrier, as the rise from the reactants to the highest of them, the top and the products, in eV", "methods_and_checks": ["Plane-wave PAW DFT. rev-vdW-DF2 made the structures and vibrations, from starts that learned potentials proposed, and r²SCAN+rVV10, optB88-vdW and RPBE are single points on those structures. optB88-vdW is close kin to rev-vdW-DF2, so their agreement shows little, and RPBE has no dispersion, so it binds large fragments too weakly. A star marks what is adsorbed. Each fragment is alone in its cell on a clean face, where a film that grows is crowded and rough. Energies are electronic, with no zero-point energy unless they say so. Against 15 barriers of small molecules on Ru, Rh, Ir and NiAl, derived from measurements (three are those of functionals that match molecular beams, one of them RPBE), the mean absolute error was 0.41 eV (46% of the mean size) in rev-vdW-DF2, 0.50 (55%) in r²SCAN+rVV10, 0.35 (39%) in optB88-vdW and 0.16 (18%) in RPBE. On average rev-vdW-DF2 put the 7 from the gas 0.56 eV (77%) too low, the 5 splittings on the surface 0.29 eV (31%) too low and the 3 recombinations 0.28 eV (22%) too high. In rev-vdW-DF2, 29 differences between them of over 0.2 eV (0.87 on average) were 58% off, and 86% had the right sign. So rev-vdW-DF2 missed our pass mark (0.2 eV and 25%, with differences under 50% off and 85% right in sign). RPBE met it. Trends between faces are barely tested. No measured case had a halogen, a precursor or a large ligand, or was on Mo or a silicide. In all 26 whole reactions that were checked against tabulated enthalpies (of metal halides, carbonyls and RuO₄), all four methods put the way from the gaseous precursor to the film too far uphill, by a mean 1.6 to 1.9 eV a molecule (47% to 57% of the mean size). Their spread doesn't show this error, and how it's shared among the steps is unknown."], "members": [{"member": "CsCl-type RuSi(110)", "rev-vdW-DF2": 0.51, "r²SCAN+rVV10": 0.48, "optB88-vdW": 0.44, "RPBE": 0.35}, {"member": "Ru(0001)", "note": "Further bonds part past its top. On PET-MAD the molecule broke as it landed in 61 of 112 tries, so it probably also has a faster way to split than this one.", "rev-vdW-DF2": 0.2, "r²SCAN+rVV10": 0.15, "optB88-vdW": 0.2, "RPBE": 0.19}, {"member": "RuAl(100)", "note": "On PET-MAD the molecule broke as it landed in 28 of 112 tries, so it probably also has a faster way to split than this one.", "rev-vdW-DF2": 0.72, "r²SCAN+rVV10": 0.67, "optB88-vdW": 0.82, "RPBE": 1.06}, {"member": "RuAl(110)", "note": "On PET-MAD the molecule broke as it landed in 49 of 112 tries, so it probably also has a faster way to split than this one.", "rev-vdW-DF2": 0.3, "r²SCAN+rVV10": 0.33, "optB88-vdW": 0.28, "RPBE": 0.25}], "agreement": {"margin": 0.05, "all methods but RPBE": {"on_each_member's_sign": {"agree": 4, "disagree": 0}, "on_each_pair's_order": {"agree": 6, "disagree": 0}}, "all methods": {"on_each_member's_sign": {"agree": 4, "disagree": 0}, "on_each_pair's_order": {"agree": 6, "disagree": 0}}, "r²SCAN+rVV10 against rev-vdW-DF2": {"on_each_member's_sign": {"agree": 4, "disagree": 0}, "on_each_pair's_order": {"agree": 6, "disagree": 0}, "mean_difference": -0.025, "mean_absolute_difference_as_percent_of_the_mean_size": 9.2, "mean_absolute_difference_in_changes_between_members_as_percent_of_their_mean_size": 14.7}, "optB88-vdW against rev-vdW-DF2": {"on_each_member's_sign": {"agree": 4, "disagree": 0}, "on_each_pair's_order": {"agree": 6, "disagree": 0}, "mean_difference": 0.0025, "mean_absolute_difference_as_percent_of_the_mean_size": 11.0, "mean_absolute_difference_in_changes_between_members_as_percent_of_their_mean_size": 29.9}, "RPBE against rev-vdW-DF2": {"on_each_member's_sign": {"agree": 4, "disagree": 0}, "on_each_pair's_order": {"agree": 6, "disagree": 0}, "mean_difference": 0.03, "mean_absolute_difference_as_percent_of_the_mean_size": 32.4, "mean_absolute_difference_in_changes_between_members_as_percent_of_their_mean_size": 87.0}}}]}